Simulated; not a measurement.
{"material": "K2Ni12As7", "space_group": "P-6 (174)", "method": "Plane-wave PAW DFT in our DFT code, on a perfect, fully ordered crystal, which may really be disordered, or stable only at another pressure or temperature. The main method, r²SCAN, relaxed it at 0 K within its space group, and searched its primitive cell for a lower electronic or magnetic state. Its Fermi surface is in r²SCAN, PBEsol, LAK (the meta-GGA of Lebeda, Aschebrock and Kümmel), HSE06 and r²SCAN with spin–orbit coupling, all from that structure and any moments, with no further search. Spin–orbit coupling is left out unless it's named. The interpolated bands were cut into sheets at a row of energies, for a thermal mean at 295 K, and Chambers's formula was summed over the electrons' semiclassical orbits on them, without magnetic breakdown. Except in any section on phonons, the scattering isn't calculated. Every state is assumed to have either the same mean free path λ or the same relaxation time, whose size then cancels from the weak-field Hall coefficient. In r²SCAN with spin–orbit coupling the sheets are the program's coarser ones, since the run with the usual ones failed. The Hall tensors for assumed scattering in r²SCAN with spin–orbit coupling, at 295 K, and any bands' parts of them, come instead from further runs, in which our own code summed the weak-field limit of Chambers's formula over the sheets' triangles, with no orbits. Those sheets were cut at the usual accuracy.", "definitions": "The Hall tensor R is that of E = (R B) × J, and is negative for electrons. Its mean is a third of its trace. The Hall density is 1/|eR|, from that mean, and counts the carriers only for a single round pocket. ρλ is the resistivity times an equal path, and its mean is that of the mean conductivity. The Hall mobility is the size of the mean R over the mean resistivity, so in an anisotropic metal it mixes directions. It's left out where the anisotropy is extreme, or puts it above the mobility for every choice of axes. The ballistic conductance is per area of the named plane. x lies along a, y in the plane of a and b, and z at right angles to both.", "tests": "Our tests, as shares of a Hall tensor's largest component (or of 0.5e-10 m³/C, if that is more), for assumed scattering: in the main method, finer meshes and sheets moved about 4,000 metals' tensors at 0 K by a median 0.3%, about one in 100 by over 10%, and the worst by 56%. Our own sum over the triangles stands in for the orbits where the usual sheets failed, where ρλ differs over tenfold between directions, or where the tensors at 0 and 295 K lie very far apart. In PBEsol, VASP with BoltzTraP2 repeated 131 cells of up to 8 atoms within a median 2.5% for equal paths and 5% for equal times, though a tenth were over about 20% off, and the worst 73%. The finer settings moved the mean transverse magnetoresistance at 100 T nm by a median 0.3% of itself and up to 20%, where it's over 0.001%. HSE06's k-mesh is twice as coarse as the others', and neither it nor the phonons' meshes were tested.", "lab_check": "Our Hall coefficients missed their lab check, which was fixed beforehand for equal paths. In 15 nonmagnetic compounds at room temperature, two of them silicides and none an aluminide, the main method's differed from the measured ones by a median 59%, with one sign wrong, and 5 of 14 elements' signs were wrong too. For equal times the compounds' differed by 57%, with no sign wrong. With the phonons' own scattering they differed by 39%, with no sign wrong, in the 14 that gave a value. Most of the measurements are of films or were read off figures, and three doubtful ones were left out. Other studies of three of our worst misses, which we looked for only afterwards, differ from those used by up to tenfold and lie nearer to ours, so these figures may overstate our errors up to twofold.", "series": ["Crystals in P-6 with 1+3+3 As, 3+3+3+3 Ni and 1+1 X in the primitive cell: Hall coefficients"], "doubts": ["Some of these results are doubtful; see the notes after them."], "with_the_phonons'_scattering": "Its phonons weren't calculated, so its stability is unchecked too.", "Hall_coefficient_at_295_K_for_assumed_scattering_1e-10_m3_C": {"r²SCAN": {"equal_mean_free_paths": {"field along a": -2.83, "field along c": 2.23, "mean": -1.14}, "equal_relaxation_times": {"field along a": -2.55, "field along c": 5.42, "mean": 0.109}}, "PBEsol": {"equal_mean_free_paths": {"field along a": -3.16, "field along c": 1.31, "mean": -1.67}, "equal_relaxation_times": {"field along a": -2.94, "field along c": 4.47, "mean": -0.474}}, "LAK": {"equal_mean_free_paths": {"field along a": -2.63, "field along c": 3.64, "mean": -0.539}, "equal_relaxation_times": {"field along a": -2.23, "field along c": 6.18, "mean": 0.574}}, "HSE06": {"equal_mean_free_paths": {"field along a": -3.09, "field along c": 6.53, "mean": 0.118}, "equal_relaxation_times": {"field along a": -2.68, "field along c": 7.98, "mean": 0.873}}, "r²SCAN with spin–orbit coupling": {"equal_mean_free_paths": {"field along a": -2.66, "field along c": 2.09, "mean": -1.08}, "equal_relaxation_times": {"field along a": -2.36, "field along c": 4.97, "mean": 0.084}}}, "its_mean_for_equal_paths": {"sign": "The methods disagree on its sign.", "range_across_methods_1e-10_m3_C": 1.79, "as_percent_of_their_mean_size": 200.0, "equal_times_give_the_opposite_sign_in": ["r²SCAN", "LAK", "r²SCAN with spin–orbit coupling"]}, "from_that_mean": {"PBEsol": {"sign": "as of electrons", "Hall_density_1e22_per_cm3": 3.73, "Hall_density_per_atom": 0.524, "Hall_mobility_for_each_nm_of_path_cm2_V_s": 0.801}}, "by_band_in_r²SCAN_for_equal_paths": {"about": "The bands near the Fermi level, upwards in energy, but for those with next to no part. Two that a screw axis sticks together on a face of the zone count as one.", "bands": [{"percent_of_the_conductivity": 15.3, "part_of_the_mean_Hall_coefficient_1e-10_m3_C": 0.12}, {"percent_of_the_conductivity": 18.0, "part_of_the_mean_Hall_coefficient_1e-10_m3_C": 2.49}, {"percent_of_the_conductivity": 14.9, "part_of_the_mean_Hall_coefficient_1e-10_m3_C": 0.062}, {"percent_of_the_conductivity": 23.9, "part_of_the_mean_Hall_coefficient_1e-10_m3_C": 2.03}, {"percent_of_the_conductivity": 22.6, "part_of_the_mean_Hall_coefficient_1e-10_m3_C": -3.08}, {"percent_of_the_conductivity": 5.2, "part_of_the_mean_Hall_coefficient_1e-10_m3_C": -2.77}]}, "magnetoresistance": {"about": "The rise of the resistivity in a field, in % and to no finer than 0.001, for equal paths. It depends only on the field times the path. A mean is over fields and currents along x, y and z. These values have no lab check.", "transverse_mean": {"r²SCAN": {"100 T nm": 2.5, "1000 T nm": 78.0}, "PBEsol": {"100 T nm": 2.6, "1000 T nm": 77.0}, "LAK": {"100 T nm": 2.6, "1000 T nm": 78.0}, "HSE06": {"100 T nm": 2.5, "1000 T nm": 77.0}, "r²SCAN with spin–orbit coupling": {"100 T nm": 2.7, "1000 T nm": 78.0}}, "longitudinal_mean": {"r²SCAN": {"100 T nm": 1.3, "1000 T nm": 26.0}, "PBEsol": {"100 T nm": 1.3, "1000 T nm": 26.0}, "LAK": {"100 T nm": 1.3, "1000 T nm": 27.0}, "HSE06": {"100 T nm": 1.2, "1000 T nm": 28.0}, "r²SCAN with spin–orbit coupling": {"100 T nm": 1.4, "1000 T nm": 27.0}}, "in_r²SCAN_at_100_T_nm": {"field along x": {"current along x": 1.8, "current along y": 4.2, "current along z": 1.3}, "field along y": {"current along x": 4.2, "current along y": 1.8, "current along z": 1.3}, "field along z": {"current along x": 2.2, "current along y": 2.2, "current along z": 0.27}}}, "Fermi_surface": {"r²SCAN": {"rho_lambda_1e-16_ohm_m2": {"along a": 41.1, "along c": 10.4, "mean": 20.7}, "mean_speed_1e5_m_s": 2.65, "ballistic_conductance_1e15_S_m2": {"(0001)": 0.564, "(10-10)": 0.241, "(11-20)": 0.24, "(10-11)": 0.52}}, "PBEsol": {"rho_lambda_1e-16_ohm_m2": {"along a": 41.3, "along c": 10.5, "mean": 20.9}, "mean_speed_1e5_m_s": 2.56, "ballistic_conductance_1e15_S_m2": {"(0001)": 0.56, "(10-10)": 0.24, "(11-20)": 0.238, "(10-11)": 0.516}}, "LAK": {"rho_lambda_1e-16_ohm_m2": {"along a": 42.0, "along c": 10.3, "mean": 20.8}, "mean_speed_1e5_m_s": 2.66, "ballistic_conductance_1e15_S_m2": {"(0001)": 0.566, "(10-10)": 0.238, "(11-20)": 0.237, "(10-11)": 0.522}}, "HSE06": {"rho_lambda_1e-16_ohm_m2": {"along a": 46.8, "along c": 10.3, "mean": 21.5}, "mean_speed_1e5_m_s": 3.85, "ballistic_conductance_1e15_S_m2": {"(0001)": 0.56, "(10-10)": 0.221, "(11-20)": 0.219, "(10-11)": 0.514}}, "r²SCAN with spin–orbit coupling": {"rho_lambda_1e-16_ohm_m2": {"along a": 42.1, "along c": 10.5, "mean": 21.0}, "mean_speed_1e5_m_s": 2.63, "ballistic_conductance_1e15_S_m2": {"(0001)": 0.559, "(10-10)": 0.236, "(11-20)": 0.235, "(10-11)": 0.516}}}, "at_0_K": {"Hall_coefficient_1e-10_m3_C": {"r²SCAN": {"equal_mean_free_paths": {"field along a": -4.1, "field along c": -1.66, "mean": -3.29}, "equal_relaxation_times": {"field along a": -2.31, "field along c": 6.33, "mean": 0.572}}}, "largest_change_of_a_component_with_finer_meshes_and_sheets_in_r²SCAN": {"equal_mean_free_paths": {"1e-10_m3_C": 0.02, "percent_of_the_largest_component": 0.5}, "equal_relaxation_times": {"1e-10_m3_C": 0.021, "percent_of_the_largest_component": 0.3}}}, "copper_calculated_likewise": {"Hall_coefficient_at_295_K_1e-10_m3_C": {"with_the_phonons'_scattering": {"r²SCAN": -0.399, "PBEsol": -0.389, "RPBE": -0.477}, "equal_mean_free_paths": {"r²SCAN": -0.357, "PBEsol": -0.358, "LAK": -0.35, "HSE06": -0.375}, "equal_relaxation_times": {"r²SCAN": -0.452, "PBEsol": -0.453, "LAK": -0.444, "HSE06": -0.472}}, "transverse_magnetoresistance_at_100_T_nm_percent": {"r²SCAN": 0.027, "PBEsol": 0.027, "LAK": 0.027, "HSE06": 0.028}}, "structure_in_r²SCAN": {"conventional_cell": {"lengths_A": [9.4718, 9.4718, 3.7964], "angles_deg": [90.0, 90.0, 120.0]}, "primitive_vectors_A": [[9.4718, 0.0, 0.0], [-4.7359, 8.2028, 0.0], [0.0, 0.0, 3.7964]], "fractional_sites": [["K", 0.0, 0.0, 0.0], ["K", 0.3333, 0.6667, 0.5], ["Ni", 0.1013, 0.3842, 0.0], ["Ni", 0.6158, 0.7171, 0.0], ["Ni", 0.2829, 0.8987, 0.0], ["Ni", 0.392, 0.208, 0.0], ["Ni", 0.792, 0.184, 0.0], ["Ni", 0.816, 0.608, 0.0], ["Ni", 0.0402, 0.753, 0.5], ["Ni", 0.247, 0.2871, 0.5], ["Ni", 0.7129, 0.9598, 0.5], ["Ni", 0.5562, 0.1285, 0.5], ["Ni", 0.8715, 0.4277, 0.5], ["Ni", 0.5723, 0.4438, 0.5], ["As", 0.6667, 0.3333, 0.0], ["As", 0.067, 0.6212, 0.0], ["As", 0.3788, 0.4458, 0.0], ["As", 0.5542, 0.933, 0.0], ["As", 0.2694, 0.0358, 0.5], ["As", 0.9642, 0.2336, 0.5], ["As", 0.7664, 0.7306, 0.5]]}, "notes_on_the_results": {"doubts": ["In HSE06 the program warned of a possible lower state, with a gap or unpaired spins, though true metals can get that warning too. None was searched for.", "The mean Hall coefficient's sign depends on the scattering: r²SCAN's for equal paths is the opposite of that for equal times, and so may be wrong.", "In r²SCAN its bands' parts of the mean Hall coefficient for equal paths nearly cancel, so unequal scattering could change even its sign.", "In r²SCAN its ρλ differs 3.9-fold between directions, so a polycrystal's Hall coefficient can lie far from this mean.", "In r²SCAN with spin–orbit coupling the Hall tensor's terms change sharply with energy, which our row of energies may not resolve, so at 295 K it may be 10% off or more."]}, "run_times": ["r²SCAN relaxation of the crystal, with a search for lower electronic states, in our DFT code (21 atoms): 316 s on 32 vCPUs (AMD EPYC).", "r²SCAN Fermi sheets at 295 K, with their orbits in a magnetic field, in our DFT code (21 atoms): 283 s on 16 vCPUs (Intel Xeon).", "r²SCAN Fermi sheets at 0 K, with their orbits in a magnetic field, in our DFT code, 2 runs (21 atoms): 128 to 149 s each on 16 vCPUs (AMD EPYC 9755, Intel Xeon).", "PBEsol Fermi sheets at 295 K, with their orbits in a magnetic field, in our DFT code (21 atoms): 410 s on 16 vCPUs (Intel Xeon).", "LAK Fermi sheets at 295 K, with their orbits in a magnetic field, in our DFT code (21 atoms): 175 s on 16 vCPUs (AMD EPYC).", "HSE06 Fermi sheets at 295 K, with their orbits in a magnetic field, in our DFT code (21 atoms): 666 s on 16 vCPUs (Intel Xeon).", "r²SCAN with spin–orbit coupling Fermi sheets at 295 K, with their orbits in a magnetic field, in our DFT code, in which at least one calculation stopped for want of memory: 1,327 s on 16 vCPUs (Intel Xeon).", "r²SCAN with spin–orbit coupling Fermi sheets at 295 K, with their orbits in a magnetic field, in our DFT code (21 atoms): 391 s on 16 vCPUs (Intel Xeon).", "r²SCAN with spin–orbit coupling Fermi sheets at 295 K, for the sum over their triangles, in our DFT code, in which at least one calculation stopped for want of memory: 300 s on 16 vCPUs (AMD EPYC).", "r²SCAN with spin–orbit coupling Fermi sheets at 295 K, for the sum over their triangles, in our DFT code (21 atoms): 4,008 s on 32 vCPUs (Intel Xeon)."]}